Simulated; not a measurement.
{"film": "amorphous Ga–Zn oxide (Ga:Zn = 1:2)", "defect": "an oxygen vacancy", "series": "Oxygen vacancies in amorphous Ga–Zn oxide (Ga:Zn = 1:2), from site to site", "method": "Plane-wave PAW DFT in our DFT code, at the one k-point (¼, ¼, ¼) and at the film's own fixed lattice. r²SCAN found the structures, with the middle of a smooth cutoff at 330 eV in the searches and then at 540 eV. HSE06, DD-PBE0 and HISS are single points at those structures, at 510 eV. DD-PBE0 has 1/ε∞ = 0.302 of exact exchange, by the film's calculated ε∞, and HISS is a double range-separated hybrid. An even number of electrons was relaxed without spin, and then tested for a lower magnetic state in r²SCAN, but in the hybrids only at saddles with a narrow gap. \"HSE06, relaxed\" is no single point, but has each structure converged again in HSE06. At each charge DFT relaxed starting structures about the site, and for a full shell that stayed there a learned potential proposed more. The lowest form at the site was taken, which needn't be the lowest in the cell. Where hops were searched, it then settled, step by step, into any lower minimum that it reaches with its electrons kept, either over less than 0.2 eV or, if that minimum is no hop away, by a way no higher than its lowest hop. Values are for the settled form unless they say otherwise. A vacancy lies at that O site of the perfect film which is left over when all O are matched to those by the least movement, so it can move while trapped electrons stay on some of the same metals. An ionised one often settles at another site, and its main level then includes that move. Annealing, which wasn't done, would let an ionised one find lower sites and the glass close up further about it, and so raise its levels. A formation energy has the Fermi level at the conduction edge, counts O from ½O₂ and H from ½H₂ at rest, and has Kumagai and Oba's correction for a charge's images. A level (q/q′) is the Fermi level at which those charges tie. Levels are counted from the same method's conduction edge in the perfect cell, with its atoms at rest, so a negative one is in the gap and a positive one in the band. That edge is at Γ, from a 2×2×2 mesh. Electrons that spread over more than a quarter of the atoms are the band's, and give no value. Atoms' shares and charges, lengths and harmonic wavenumbers are r²SCAN's. A free energy adds the ideal gas and three modes for each atom that comes or goes, and no other change in the film's vibrations or edges. To see whether the glass itself had relaxed, each full shell's form was undone, with any missing O put back in the best of up to 25 holes. A form one hop away wasn't, and may include such a gain. It's the end of one of the lowest few hops, and others may end lower. In, Ga and Zn count as bonded to O within 2.65, 2.35 and 2.5 Å, and to H within 2.45, 2.2 and 2.25. A bond to O is broken or made if it passes that by 0.15 Å on both sides. Coordinates are in Å from the O, the vacant site, the H or the middle of two H.", "film's_making": "The film is modelled by 7 cubic, periodic and stoichiometric cells of 156 atoms, with no surface and no hydrogen of their own. A learned potential cooled each from a melt, at 30 K/ps from 1,900 to 700 K, at no pressure. Most compositions were cooled more slowly, but those like this one then tend to crystallise. 1 more of this film's cells was dropped for beginning to crystallise. r²SCAN relaxed the cells to zero pressure, though a cube keeps a shear stress of about 1 GPa, and aged them: it put a vacancy (neutral, and +2) or a proton at each O, or a hydride beside each metal atom, relaxed, undid that and relaxed again, and kept any form that was over 0.04 eV lower with no O–O or metal–metal bond. A wider search can still find lower ones. A sputtered or ALD film isn't made so, and its structure may differ.", "known_errors": "At 34 sites r²SCAN's search was repeated with twice the effort and another seed. Of their 60 forms, 49 kept their energy within 0.05 eV. Seven came out lower, by up to 0.4 eV (about 30% of r²SCAN's gap), and four higher, by up to 0.75. Forms in five compositions were relaxed again in cells eight times as large, in r²SCAN at the lower cutoff and with no new search. Some bare vacancies then gave their electrons to the band, and fell by 0.4 to 1.5 eV (30% of r²SCAN's gap or more), so the small cell can hold forms that a film wouldn't. They were all three neutral ones whose filled level lay within 0.3 eV of the conduction edge, three of 13 from there to 0.7, and seven of nine at +1 within 0.6, but none of 13 deeper forms. With electrons kept at the defect, 39 levels moved by 0.05 eV (root mean square; 4% of that gap), and 81 formation energies by 0.06, but 20 others, in which more than five atoms move over 0.5 Å, by 0.18 (15%). At the same structures, 16 r²SCAN levels differed in VASP by 0.04 eV, and 40 formation energies by 0.07 (root mean squares; 3 and 5% of the gap). From each method's conduction edge, 29 levels lay on average 0.57 eV higher in r²SCAN than in the RPA with G₀W₀'s edge, and 0.40 higher in HSE06 (19 and 14% of G₀W₀'s gap). DD-PBE0's and HISS's differed from the RPA's by 2 and 5% of it (root mean squares), though their gaps are 17% wider. Where the ionised vacancy barely stays at its site, how far it settles depends on the search. ", "lab_check": "We found no measured thermodynamic level or formation energy of this defect in an amorphous film, so those and their trends with composition are unchecked. In crystalline ZnO, each method makes the vacancy deep, with no stable +1 charge, as is observed. Its filled level's depth there was 32% (1.0 eV) less than its absorption peak's energy in HSE06, which misses our bar of 0.8 eV, and 9 to 11% less in DD-PBE0 and HISS. With no bar set, 53 neutral vacancies' filled levels in amorphous InGaZnO₄ were compared with the mean optical depths of states in two sorts of transistor, which were put down to vacancies only by comparison with DFT. On average HSE06's were 17 and 31% too shallow, DD-PBE0's 36 and 13% too deep, and HISS's within 15%. HSE06's gap of amorphous InGaZnO₄ is 21% under measured ones, and DD-PBE0's and HISS's are 8 to 9% over.", "cell": {"atoms": "Ga24 Zn48 O84", "side_Å": 12.56, "film's_density_g/cm³": 5.14}, "site": "cell 1, site 123 (GaZn3), an O that was chosen at random, apart from its cell's others", "that_O_in_the_perfect_film": {"its_metals_(and_how_many_O_each_has)": "Ga at 1.89 Å (5 O), Zn at 1.96 Å (4 O), Zn at 2.01 Å (4 O), Zn at 2.02 Å (4 O)", "Bader_charge_e": -1.3, "electron's_potential_energy_over_the_mean_at_O_eV": 0.22, "atoms_within_3.5_Å_xyz": "O 0.00 0.00 0.00; Ga 0.41 -1.44 1.16; Zn -1.31 -0.32 -1.43; Zn -0.65 1.17 1.50; Zn 1.82 0.85 0.24; O -1.22 -0.56 2.21; O 2.22 -0.71 1.30; O -0.17 -0.01 -2.90; O 0.85 -2.80 -0.10; O 0.95 2.18 1.86; O -3.03 -0.09 -0.58; O 2.18 1.96 -1.19; Zn 1.08 1.38 -2.75; Zn -2.99 -1.13 1.13; O -2.35 2.09 1.48"}, "cell's_gap_eV": {"r²SCAN": 1.54, "HSE06": 2.8, "DD-PBE0": 4.03, "HISS": 3.71, "HSE06, relaxed": 2.83}, "calculated_static_permittivity_in_the_correction": 10.6, "charges": [{"charge": "+2", "starting_structures": "27, of which 1 went to another place or bonding", "film's_change": {"furthest_move": "Zn by 1.30 Å", "move_over_0.5_Å": "2 Zn and 1 O", "bonds_broken": "4 Zn–O", "bonds_made": "5 Zn–O"}, "atoms_within_3.5_Å_xyz": "Ga 0.51 -1.51 1.31; O -0.90 -0.46 1.97; Zn -0.46 1.35 1.82; O 2.19 -0.66 1.22; O -0.21 0.02 -2.79; O 0.79 -2.75 -0.06; Zn -1.97 0.44 -2.27; Zn 2.94 0.80 0.17; O 2.21 1.91 -1.15; O -3.10 0.09 -0.67; Zn 1.11 1.35 -2.68; O 0.84 2.58 2.02; O -2.27 2.06 1.52; Zn -3.17 -1.28 0.71", "formation_energy_eV": {"r²SCAN": 3.52, "HSE06": 3.9, "DD-PBE0": 4.95, "HISS": 4.86, "HSE06, relaxed": 3.92}, "of_which_the_images'_correction_in_r²SCAN_eV": 0.43, "a_lower_form_one_hop_away": {"hop": "the vacancy moves", "barrier_in_r²SCAN_eV": 0.89, "formation_energy_eV": {"r²SCAN": 3.35, "HSE06": 3.62, "DD-PBE0": 4.66, "HISS": 4.5, "HSE06, relaxed": 3.64}}}, {"charge": "+1", "starting_structures": "7, of which 7 gave electrons to the conduction band", "no_form": "r²SCAN found none here, and the hybrids weren't tried."}, {"charge": "0", "starting_structures": "35, of which 4 gave electrons to the conduction band", "trapped_electrons": {"of_the_highest_filled_level": "Ga with 3 O has 19% (and gains 0.78 e), Zn with 3 O has 14% (and gains 0.32 e), Zn with 3 O has 7% (and gains 0.13 e)", "closest_of_those_metals": "Ga–Zn at 2.57 Å, against 3.30 in the perfect film"}, "film's_change": {"furthest_move": "Zn by 1.20 Å", "move_over_0.5_Å": "3 Zn", "bonds_broken": "1 Ga–O and 3 Zn–O", "bonds_made": "3 Zn–O"}, "atoms_within_3.5_Å_xyz": "Zn -1.06 -0.48 -0.98; Ga 0.59 -1.32 0.80; Zn -0.52 1.00 1.62; O -0.01 -0.14 -2.55; O 2.38 -0.71 1.10; O -1.51 -0.46 2.33; O -2.93 -0.04 -0.54; O 1.12 -2.82 -0.27; Zn 3.03 0.82 0.13; Zn 1.13 1.34 -2.62; O 0.72 2.37 1.97; O 2.30 1.96 -1.17; O -2.23 2.08 1.50; Zn -3.07 -1.04 1.21; O 0.48 -2.44 2.42", "trapped_electrons'_Kohn–Sham_level_eV": {"r²SCAN": -0.84, "HSE06": -1.62, "DD-PBE0": -2.69, "HISS": -2.19, "HSE06, relaxed": -1.65}, "formation_energy_eV": {"r²SCAN": 3.75, "HSE06": 3.58, "DD-PBE0": 3.67, "HISS": 3.96, "HSE06, relaxed": 3.57}}], "level_(+2/0)_from_the_conduction_edge_eV": {"r²SCAN": 0.11, "HSE06": -0.16, "DD-PBE0": -0.64, "HISS": -0.45, "HSE06, relaxed": -0.17}, "stable_charge_at_the_conduction_edge,_before_any_hop": {"r²SCAN": "+2", "HSE06": "0", "DD-PBE0": "0", "HISS": "0", "HSE06, relaxed": "0"}, "those_methods_agree_on_it": false, "notes": ["At charge +2, it settled further once its search was pooled with another in this cell."], "note_on_the_runs": "A run of rough relaxations has up to four, with the time of all and the steps of the longest.", "run_times": ["rough r²SCAN relaxations of a search, in our DFT code, 45 runs (155 to 156 atoms): 87 to 2,284 s each on 4 vCPUs (AMD EPYC, AMD EPYC 9755, Intel Xeon).", "relaxations with a learned potential, and not DFT, 2 runs (155 atoms): 5 to 6 s each on one shared H100.", "r²SCAN relaxation and single point, in our DFT code, 4 runs (155 to 156 atoms): 137 to 390 s each on 8 vCPUs (AMD EPYC, AMD EPYC 9755, Intel Xeon).", "single points in HSE06, DD-PBE0, HISS, with the search for lower states, in our DFT code, 2 runs (155 atoms): 48 to 53 s each on one H100.", "HSE06 relaxation and single point, in our DFT code, 2 runs (155 atoms): 19 to 24 s each on one H100.", "the molecule O₂ in each method, in our DFT code (2 atoms): 43 s on one H200.", "r²SCAN force constants by finite differences, in our DFT code (156 atoms): 247 s on 8 vCPUs (Intel Xeon).", "rough r²SCAN relaxations of a search, in our DFT code (156 atoms): 7 s on one H200.", "r²SCAN relaxation and single point, in our DFT code (156 atoms): 11 s on one H200.", "single points in HSE06, DD-PBE0, HISS, with the search for lower states, in our DFT code (156 atoms): 33 s on one H200.", "HSE06 relaxation and single point, in our DFT code (156 atoms): 18 s on one H200.", "single points in r²SCAN, HSE06, DD-PBE0, HISS, with the search for lower states, in our DFT code (156 atoms): 92 s on one H200.", "single points in HSE06, with the search for lower states, in our DFT code (156 atoms): 30 s on one H200."]}